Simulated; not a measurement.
{"formula": "C13H19NO", "space_group": "Cc", "property": "effective masses", "method": {"name": "r²SCAN+rVV10 without spin–orbit coupling or phonons, as the bare bands' conductivity masses, averaged over each edge's carriers at 300 K", "program": "The DFT code and BoltzTraP2 26.3.1"}, "notes": ["A carrier's mass is the harmonic mean over directions.", "The distance to the next band is the least at one k-point, among the states within 0.1 eV of the edge.", "A density-of-states mass gives the effective density of states at 300 K, and can lie under the conductivity mass where a band isn't parabolic.", "The remaining notes are on the crystal's structure and ground state.", "In a crystal of molecules, the gap in r²SCAN+rVV10 was typically 35 to 45% narrower than by G₀W₀ in our tests."], "caution": "Some of these results are doubtful; see the notes after them.", "values": {"electron_mass_mₑ": 1.9, "electron_masses_by_direction_mₑ": {"normal to the bc plane": 1.4, "along b": 2.1, "along c": 2.5}, "electron_density_of_states_mass_mₑ": 1.8, "effective_density_of_conduction_states_at_300_K_per_cm3": 6.1e+19, "conduction_bottom_at": "Γ", "distance_to_the_next_conduction_band_eV": 0.27, "hole_mass_mₑ": 9.0, "hole_masses_by_direction_mₑ": {"at 12° from [10−1]": 4.5, "at 22° from the normal to the ab plane": 12, "along b": 32}, "hole_density_of_states_mass_mₑ": 6.7, "effective_density_of_valence_states_at_300_K_per_cm3": 4.3e+20, "valence_top_at": "Γ", "distance_to_the_next_valence_band_eV": 0.0}, "structure": {"cell": {"a": 11.945, "b": 10.912, "c": 8.433, "beta": 94.37}, "sites": [["C", "4a", 0, 0.0484, 0], ["C", "4a", 0.0192, 0.2713, 0.0731], ["C", "4a", 0.0624, 0.1437, 0.1069], ["C", "4a", 0.0872, 0.3645, 0.0449], ["C", "4a", 0.1663, 0.299, 0.6379], ["C", "4a", 0.202, 0.3018, 0.4689], ["C", "4a", 0.2206, 0.1902, 0.7258], ["C", "4a", 0.331, 0.3104, 0.4648], ["C", "4a", 0.3492, 0.1967, 0.7376], ["C", "4a", 0.3551, 0.2864, 0.3001], ["C", "4a", 0.3737, 0.4402, 0.509], ["C", "4a", 0.3934, 0.2096, 0.5698], ["C", "4a", 0.397, 0.0807, 0.817], ["H", "4a", 0.0208, 0.0606, 0.8765], ["H", "4a", 0.0265, 0.0442, 0.5352], ["H", "4a", 0.0487, 0.1212, 0.2303], ["H", "4a", 0.0545, 0.4559, 0.0211], ["H", "4a", 0.0748, 0.2924, 0.635], ["H", "4a", 0.1528, 0.1408, 0.0942], ["H", "4a", 0.1774, 0.3522, 0.047], ["H", "4a", 0.1647, 0.3787, 0.4007], ["H", "4a", 0.1723, 0.2181, 0.4075], ["H", "4a", 0.19, 0.3838, 0.7013], ["H", "4a", 0.1938, 0.1845, 0.8466], ["H", "4a", 0.194, 0.105, 0.6649], ["H", "4a", 0.3297, 0.5064, 0.4296], ["H", "4a", 0.352, 0.4589, 0.63], ["H", "4a", 0.3778, 0.2824, 0.9416], ["H", "4a", 0.368, 0.0746, 0.9367], ["H", "4a", 0.3697, -0.0016, 0.7509], ["H", "4a", 0.3738, 0.1217, 0.5118], ["H", "4a", 0.4884, 0.0832, 0.8264], ["O", "4a", 0.386, 0.3008, 0.83], ["N", "4a", 0.3699, 0.267, 0.1687]], "relaxed_in": "r²SCAN+rVV10", "starting_structure": "a measured one from the Crystallography Open Database"}, "ground_state": {"method": "r²SCAN+rVV10", "program": "dft", "energy_above_hull_meV_per_atom": 133, "magnetic_order": "none"}, "notes_on_the_results": {"notes": ["The remaining notes are on the crystal's structure and ground state.", "Its volume ends 7% smaller than in the measured structure from which it began. The calculation leaves out thermal and zero-point expansion."], "on_the_method": {"known_error": "We have no test on crystals of molecules or on bands as narrow as its holes', whose masses depend strongly on the functional, and whose real carriers often hop as small polarons."}}, "run_times": {"this_property": ["r²SCAN+rVV10 single point with band energies, 5 runs (68 atoms, 24 k-points): from 21 s (bands at 32 k-points) to 86 s (bands at 191 k-points) on 16 vCPUs, summing to 4.7 min.", "BoltzTraP2, band interpolation and Boltzmann transport (68 atoms, 6 bands, 401 irreducible k-points): 3 s on 4 vCPUs (Intel Xeon).", "Together these used 76 vCPU-minutes."]}}